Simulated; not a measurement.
{"formula": "DyHg", "space_group": "Pm-3m", "property": "relaxed structure and formation energy", "method": {"name": "r²SCAN", "program": "our DFT code", "known_error": "On compounds of trivalent lanthanides with 4f in the core in our tests, it missed measured volumes by 1.5% and five formation enthalpies by 0.1 eV per atom on average. Its competing phases and elements may have used one too. Put on one zero, their energies agreed within 0.13 meV per atom in nine of ten, but about one magnetic run in fifty ended in another state."}, "notes": ["A learned potential took the relaxation's first steps, and DFT finished it. No distortion of lower symmetry was looked for, except any that an order of spins or orbitals brings, so the crystal may be unstable against one.", "The values with spin–orbit coupling rest on a further run, with no atom moved. All the others leave it out. In our tests on six compounds, our DFT code and VASP differed by 0.01 eV per atom on average in the coupling's effect on the formation energy. The coupling's change in the states at the Fermi level is from a coarse mesh of k-points, which in our tests left it up to 0.06 per eV per atom off.", "The hull is built from a list of measured and predicted phases of these elements, in the same method. Most of those were relaxed by a learned potential and then loosely by DFT, which in a few left the potential's cell as it was.", "The states at the Fermi level are averaged over about 0.1 eV.", "Our list of phases has no other structure of this formula, so none was compared.", "Dy is calculated as trivalent, with its 4f electrons held in the core, so their moment and levels are left out. Its PAW file is pslibrary's, regenerated with an added f projector that was set by agreement with VASP.", "Its values with spin–orbit coupling are our DFT code's without it, plus the changes that VASP finds in r²SCAN, since our DFT code can't add it with our PAW files that hold 4f electrons in the core."], "structure": {"cell": {"a": 3.689}, "sites": [["Dy", "1a", 0, 0, 0], ["Hg", "1b", 0.5, 0.5, 0.5]], "relaxed_in": "r²SCAN", "before_relaxation": {"source": "a measured one from the Crystallography Open Database", "space_group": "Pm-3m", "cell": {"a": 3.676}, "sites": [["Dy", "1a", 0, 0, 0], ["Hg", "1b", 0.5, 0.5, 0.5]]}}, "values": {"formation_energy_eV_per_atom": -0.581, "energy_above_hull_meV_per_atom": 0, "band_gap_eV": 0.0, "states_at_fermi_level_per_eV_per_atom": 0.72, "unenhanced_sommerfeld_coefficient_mJ_per_K2_per_mol_of_atoms": 1.7, "density_g_per_cm3": 12.01, "volume_Å3_per_atom": 25.1, "magnetic_order_without_4f_moments": "none", "formation_energy_with_spin_orbit_eV_per_atom": -0.608, "band_gap_with_spin_orbit_eV": 0.0, "states_at_fermi_level_with_spin_orbit_per_eV_per_atom": 0.72, "dimensions_of_bonding": 3, "is_polar": false, "nearest_neighbours_Å": {"Dy–Hg": 3.19}, "neighbours": {"Dy": "8 Hg at 3.19 Å and 6 Dy at 3.69 Å", "Hg": "8 Dy at 3.19 Å [cube]"}, "shortest_distances_of_other_pairs_Å": {"Hg–Hg": 3.69}, "lowest_mixture_of_other_formulas": [{"formula": "Dy3Hg4", "space_group": "R-3", "share_of_atoms": 0.7, "formation_energy_eV_per_atom": -0.564, "structure_is_by_analogy": true}, {"formula": "Dy2Hg", "space_group": "Pnma", "share_of_atoms": 0.3, "formation_energy_eV_per_atom": -0.465, "structure_is_by_analogy": true}], "energy_above_that_mixture_meV_per_atom": -46}, "measured": ["Measured at an unlisted temperature: a = 3.676 Å (Iandelli and Palenzona, Journal of the Less-Common Metals 9, 1, 1965; COD 1524574). The relaxed volume is 1.1% larger.", "Measured: volume 24.84 Å³/atom (diffraction)."], "notes_on_the_results": {"notes": ["The formation energy is relative to hcp Dy (with weak ferromagnetic 5d moments in r²SCAN; another order or stacking of that metal may lie slightly lower) and solid Hg.", "The relaxed crystal is itself among the listed phases, one from the Materials Project, and the Materials Project or the COD lists a sample in its space group.", "Formation energies here have false steps from one lanthanide to the next. The energy above the hull mostly cancels these steps. These calculations overstate the lanthanides' contraction. In our r²SCAN tests against measured cells, insulators' volumes were typically 2% too large with Pr or Nd and 1 to 2% too small with Dy to Tm, against 0.5% too large with Y, La or Lu.", "No lower state came from starting with parallel or opposed spins.", "In r²SCAN the crystal came out without moments, but a metal with much Dy can have a lower state with weak 5d moments, as the element has. Its formation energy, and any height above the hull, would then be slightly too high."]}, "run_times": {"relaxation_and_ground_state": ["Our DFT code, r²SCAN single point, 8 runs: from 4 s (2 atoms, 256 k-points, spin-polarised) to 11 s (4 atoms, 512 k-points, spin-polarised, light settings) on 4 vCPUs, summing to 52 s.", "Our DFT code, r²SCAN relaxation, 2 runs (2 atoms, 5 steps): 5 s (2,048 k-points) and 11 s (4,394 k-points) on 4 vCPUs (AMD EPYC).", "Our DFT code, r²SCAN single point with band energies (2 atoms, 864 k-points, bands at 176 k-points): 5 s on 4 vCPUs (AMD EPYC)."]}}